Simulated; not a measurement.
{"formula": "AgAuTe4", "space_group": "P2/c", "property": "Seebeck coefficient against doping and temperature", "of": {"carriers": "holes"}, "method": {"name": "Boltzmann equation at a constant relaxation time, on r²SCAN's bands with spin–orbit coupling and without rVV10", "program": "The DFT code and BoltzTraP2 26.3.1", "known_error": "In our tests on six undoped semimetals at 300 K, it had the wrong sign in four, and missed the measured coefficients by 9 to 177 μV/K. In later tests with the DFT code on ScAs and WSi₂, whose bands overlap by over 1 eV, it had the right signs, and missed their small coefficients by up to 7 μV/K. Our only test on a doped crystal whose bands overlap by over 0.1 eV in r²SCAN was Cu₃SbSe₄, which is really a semiconductor, and there it missed measured coefficients by up to 340 μV/K."}, "notes": ["BoltzTraP2 interpolated the bands from 751 k-points that symmetry leaves distinct, and misses further points near the edges by about 5 meV.", "Each mass is that of one parabolic band with as many holes and the same conductivity or Seebeck coefficient. Those are of the holes alone, and count the undoped crystal's own among them.", "The values without an axis are for grains of all orientations side by side. In so low a symmetry the axes are the conductivity's principal ones, which are found anew at each doping and temperature.", "While one sign of carrier conducts, the coefficient depends on how the relaxation time changes with energy, and not on its length. The second set of values has scattering in proportion to the density of states, which in doped crystals missed measurements by more, nearly always falling short, and sometimes had the wrong sign. Among undoped semimetals it had the measured sign in CoSi, NbP, NbAs, TaAs and ScAs, but on r²SCAN's bands not in Fe₂VAl.", "Doping only moves the Fermi level in the static crystal's bands, which is crude at 10²¹ per cm³. Phonon drag and polarons are left out, and whether the crystal can be so doped or so heated isn't calculated.", "The remaining notes are on the crystal's structure and ground state.", "r²SCAN+rVV10 puts Cu's and Ag's filled d levels too high, so such a compound's gap is typically 0.6 to 1.1 eV too narrow, and can close."], "caution": "Some of these results are doubtful; see the notes after them.", "structure": {"cell": {"a": 8.928, "b": 4.51, "c": 10.204, "beta": 124.06}, "sites": [["Ag", "2e", 0, 0.0196, 0.25], ["Au", "2b", 0.5, 0.5, 0], ["Te", "4g", 0.2036, 0.4686, 0.2046], ["Te", "4g", 0.3071, 0.0992, 0.0453]], "relaxed_in": "r²SCAN+rVV10", "starting_structure": "a measured one from the Crystallography Open Database"}, "values": {"net_doping_per_cm3": [1e+18, 1e+19, 1e+20, 1e+21], "seebeck_coefficient_microvolt_per_K": {"300 K": [5, 15, 70, 34], "600 K": [-5, 4, 77, 75], "900 K": [-8, -3, 47, 104]}, "seebeck_coefficient_with_scattering_by_density_of_states_microvolt_per_K": {"300 K": [-28, -24, -1, 8], "600 K": [-27, -26, -13, 16], "900 K": [-18, -18, -13, 17]}, "seebeck_coefficient_by_axis_microvolt_per_K": {"best conducting": {"300 K": [-19, 22, 70, 34], "600 K": [-31, -15, 93, 78], "900 K": [-28, -20, 53, 110]}, "second": {"300 K": [22, -1, 52, 30], "600 K": [11, 12, 37, 58], "900 K": [-1, 1, 17, 118]}, "third": {"300 K": [23, 37, 96, 39], "600 K": [21, 32, 109, 86], "900 K": [21, 27, 81, 78]}}, "conductivity_over_relaxation_time_1e18_per_ohm_m_s": {"300 K": [6.5, 6.6, 9.8, 56], "600 K": [11, 11, 12, 54], "900 K": [17, 17, 18, 51]}, "conductivity_over_relaxation_time_by_axis_1e18_per_ohm_m_s": {"best conducting": {"300 K": [8.5, 8.5, 14, 79], "600 K": [14, 14, 16, 77], "900 K": [23, 23, 24, 73]}, "second": {"300 K": [7.9, 8.0, 9.3, 48], "600 K": [12, 12, 13, 44], "900 K": [18, 18, 18, 40]}, "third": {"300 K": [3.2, 3.3, 6.1, 41], "600 K": [6.0, 6.1, 7.8, 41], "900 K": [11, 11, 12, 40]}}, "undoped_seebeck_coefficient_microvolt_per_K": {"300 K": 4, "600 K": -6, "900 K": -9}, "undoped_seebeck_coefficient_with_scattering_by_density_of_states_microvolt_per_K": {"300 K": -28, "600 K": -27, "900 K": -18}, "undoped_seebeck_coefficient_by_axis_microvolt_per_K": {"best conducting": {"300 K": -21, "600 K": -33, "900 K": -29}, "second": {"300 K": 23, "600 K": 11, "900 K": -1}, "third": {"300 K": 21, "600 K": 20, "900 K": 20}}, "undoped_conductivity_over_relaxation_time_1e18_per_ohm_m_s": {"300 K": 6.5, "600 K": 11, "900 K": 17}, "undoped_conductivity_over_relaxation_time_by_axis_1e18_per_ohm_m_s": {"best conducting": {"300 K": 8.5, "600 K": 14, "900 K": 23}, "second": {"300 K": 7.9, "600 K": 12, "900 K": 18}, "third": {"300 K": 3.2, "600 K": 6.0, "900 K": 11}}, "undoped_carriers_of_each_sign_per_cm3": {"300 K": 2.9e+19, "600 K": 5.9e+19, "900 K": 1.2e+20}, "fermi_level_below_the_valence_band_top_eV": {"300 K": [0.05, 0.06, 0.12, 0.33], "600 K": [0.04, 0.05, 0.1, 0.32], "900 K": [0.04, 0.04, 0.08, 0.29]}, "conductivity_mass_in_electron_masses": {"300 K": [0.29, 0.3, 0.34, 0.5], "600 K": [0.36, 0.37, 0.39, 0.53], "900 K": [0.43, 0.44, 0.45, 0.56]}, "seebeck_mass_in_electron_masses": {"300 K": [0.62, 0.63, 0.79, 1.1], "600 K": [0.88, 0.89, 0.98, 1.3], "900 K": [1.1, 1.1, 1.1, 1.4]}, "highest_power_factor_over_relaxation_time_1e10_W_per_m_K2_s": {"300 K": 12, "600 K": 31, "900 K": 55}, "doping_at_that_power_factor_per_cm3": {"300 K": 4e+20, "600 K": 6e+20, "900 K": 1e+21}, "seebeck_coefficient_at_that_power_factor_microvolt_per_K": {"300 K": 69, "600 K": 91, "900 K": 104}, "with_a_coefficient_of_at_least_100_microvolt_per_K": {"highest_power_factor_over_relaxation_time_1e10_W_per_m_K2_s": {"600 K": 30}, "doping_at_that_power_factor_per_cm3": {"600 K": 5e+20}, "seebeck_coefficient_at_that_power_factor_microvolt_per_K": {"600 K": 100}}, "overlap_of_these_bands_eV": 0.16}, "ground_state": {"method": "r²SCAN+rVV10", "program": "dft", "energy_above_hull_meV_per_atom": 0, "magnetic_order": "none"}, "notes_on_the_results": {"notes": ["The undoped crystal's own electrons and holes change the coefficient by 10 μV/K or more up to 10²⁰ per cm³ at 300 K, up to 10²⁰ at 600 K and up to 10²⁰ at 900 K, and the second set's often at heavier doping and lower temperature too. Those values, of which some even have their sign reversed, hang on the overlap, and on giving electrons and holes the same relaxation time. r²SCAN can close a real gap. HSE06 gives these bands a gap of 0.05 eV.", "The bands have an overlap of 0.16 eV, against an overlap of 0.20 eV without spin–orbit coupling. A narrow gap or an overlap can change much with the method, and these results with it.", "Within 0.3 eV of their top, the valence bands have maxima at a point near k = (0.08, 0.5, 0.31) (2 valleys) and at a point near k = (0.5, 0.23, 0) (2 valleys, 0.14 eV lower). Here k is in the reciprocal axes of the conventional cell. Valleys with a barrier of under 15 meV between them count as one.", "If the real crystal has a gap, even HSE06 may leave it too narrow or closed, since the structure was relaxed without one, which can move the bonds that set it.", "The undoped values hang on the overlap, and the coefficient above all on the assumption that electrons and holes have the same relaxation time. At 300 K the two sets disagree even in its sign, so the bands alone don't settle it.", "The highest power factor is sought among the dopings of 10¹⁷ to 10²¹ per cm³ that give the coefficient the carriers' own sign, and leave the Fermi level within 0.5 eV of the overlap. At 900 K it is still rising at one of those limits. At 300 and 600 K its coefficient is under 100 μV/K in size, so the carriers' own conduction of heat would leave a poor thermoelectric."]}, "run_times": {"this_property": ["r²SCAN single point (12 atoms, 32 k-points): 14 s on 4 vCPUs (AMD EPYC).", "r²SCAN single point (12 atoms, 270 k-points): 15 s on 16 vCPUs (AMD EPYC).", "r²SCAN single point with band energies, 3 runs (12 atoms, 144 k-points): from 13 s (bands at 22 k-points) to 26 s (bands at 213 k-points) on 16 vCPUs (AMD EPYC), summing to 55 s.", "r²SCAN+SOC single point with band energies, 7 runs (12 atoms, 144 k-points): from 61 s (bands at 39 k-points) to 1.8 min (bands at 130 k-points) on 16 vCPUs (AMD EPYC), summing to 10 min.", "BoltzTraP2, band interpolation and Boltzmann transport (12 atoms, 10 bands, 751 irreducible k-points): 16 s on 4 vCPUs (AMD EPYC).", "BoltzTraP2, band interpolation and search for valleys (12 atoms, 10 bands, 751 irreducible k-points): 14 s on 4 vCPUs (AMD EPYC).", "Together these used 3.1 vCPU-hours."]}}